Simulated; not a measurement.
{"formula": "RbLaTeSe", "space_group": "R3m", "property": "orbital make-up of the electronic states", "method": {"name": "r²SCAN+rVV10, with Löwdin's projections of the states", "program": "our DFT code", "known_error": "In our tests on 61 crystals, our DFT code and VASP agreed within 0.05 eV on a centre and 1 point on a share nine times in ten, but another choice of orbitals often changes a share by 10 to 60% of itself, and typically moves a centre by 0.1 eV, or by 0.3 for an early metal's d and 0.7 for a metal's p."}, "notes": ["Our DFT code projects the states on free atoms' orbitals, made orthogonal by Löwdin's method, and our own script averages over energy, so counts and shares are approximate.", "A shell's centre is the mean energy of the middle 80% of its filled states, over all its element's atoms, and its marks are the means around their 10% and 90% points. Its count includes its share of the bonds, so a formally empty shell has one too.", "Energies are from the valence-band top, and states are counted down to −12 eV, or −17 for Rb 4p, La 5d, Te 5s, Te 5p and Se 4p. A shell may have gaps between its marks, so its centre is a mean and needn't be a level. Weight in a distant band can pull a mark far out, and the centre too.", "The shares of the highest filled and the lowest empty state are means over any states that are degenerate with them. Those within 0.3 eV can differ, since a flatter band nearby can outweigh that state.", "The rest of the states lies in shells that aren't named, such as most elements' outer s, or in no orbital, as between the atoms. Most metals' empty p shells aren't projected on, so their neighbours' counts and shares take in part of that weight.", "The d shell of La is wide enough to take in part of the neighbours' states, so its weight in the filled states can be too high.", "The f shell of La is empty in the free atom, so its count is mixed in from other states, and its weight in the filled states depends much on the projection.", "r²SCAN puts the empty f levels of La too low, so their share of the lowest empty states can be too high.", "These states are calculated without spin–orbit coupling, which would split Rb 4p, Se 4p and Te 5p.", "The remaining notes are on the crystal's structure and ground state.", "The gap in r²SCAN+rVV10 is typically 20 to 30% too narrow, by our tests.", "With spin–orbit coupling a gap in r²SCAN+rVV10 is usually too narrow, so it needn't be nearer the real one than the gap without."], "values": {"filled_shells": {"Rb 4p": {"electrons_per_atom": 6.0, "centre_eV": -10.62, "lower_mark_eV": -10.8, "upper_mark_eV": -10.4}, "La 5d": {"electrons_per_atom": 1.8, "centre_eV": null, "lower_mark_eV": null, "upper_mark_eV": -0.7}, "La 4f": {"electrons_per_atom": 0.2, "centre_eV": -0.82, "lower_mark_eV": -3.0, "upper_mark_eV": -0.3}, "Te 5s": {"electrons_per_atom": 1.7, "centre_eV": -9.36, "lower_mark_eV": -10.1, "upper_mark_eV": -9.3}, "Te 5p": {"electrons_per_atom": 4.8, "centre_eV": -0.99, "lower_mark_eV": -2.1, "upper_mark_eV": -0.4}, "Se 4p": {"electrons_per_atom": 4.9, "centre_eV": -1.62, "lower_mark_eV": -2.3, "upper_mark_eV": -0.7}}, "shares_within_0.3_eV_of_the_valence_band_top_percent": {"Te 5p": 67, "Se 4p": 17, "La 5d": 7, "La 4f": 6, "the rest": 2}, "shares_within_0.3_eV_of_the_conduction_band_bottom_percent": {"La 5d": 71, "La 4f": 6, "Se 4p": 4, "Te 5p": 3, "the rest": 16}, "shares_of_the_highest_filled_state_percent": {"Te 5p": 67, "Se 4p": 20, "La 4f": 8, "La 5d": 3, "the rest": 1}, "shares_of_the_lowest_empty_state_percent": {"La 5d": 75, "Se 4p": 5, "Te 5p": 2, "La 4f": 1, "the rest": 18}}, "structure": {"cell": {"a": 4.567, "c": 24.503}, "sites": [["Rb", "3a", 0, 0, 0], ["La", "3a", 0, 0, 0.4903], ["Te", "3a", 0, 0, 0.2328], ["Se", "3a", 0, 0, 0.7613]], "relaxed_in": "r²SCAN+rVV10", "starting_structure": "a calculated one from the Open Quantum Materials Database"}, "ground_state": {"method": "r²SCAN+rVV10", "program": "our DFT code", "energy_above_hull_meV_per_atom": 11, "magnetic_order": "none"}, "notes_on_the_results": {"notes": ["Part of La 5d lies far down, among the s bands, which pull its lower mark down to −9.2 eV, and can pull its centre too, which comes out at −2.19 eV, so neither is given as a value.", "The highest energy at which Rb 4p holds most of the states is −10.44 eV, and the next band begins 0.95 eV above that."]}, "run_times": {"this_property": ["Our DFT code, r²SCAN+rVV10 single point with density of states (4 atoms, 7×7×7 k-mesh, 14×14×14 k-mesh for the density of states): 18 s on 16 vCPUs (AMD EPYC)."]}}